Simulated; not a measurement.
{"formula": "MnGa3", "space_group": "P4_2/mnm", "property": "vacancy", "of": {"defect": "Ga vacancy", "site": ["Ga", "4c", 0, 0.5, 0], "charge": 0}, "method": {"name": "r²SCAN supercell, relaxed in a fixed cell", "program": "dft", "known_error": "In 25 pure metals the vacancy's energy was 0.3 eV from the measured one on average and up to 1.1 eV off; no alloy or metallic compound was checked, and of magnetic compounds only two oxides, whose O vacancies were 0.3 and 0.9 eV too high."}, "notes": ["It is in an antiferromagnetic supercell of 64 atoms that repeats every 11.1 Å.", "In the compound the chemical potential of Ga is at most its element's, and wherever it is lower, the vacancy costs less by as much.", "An element's sites are numbered in the order in which the structure lists them.", "The remaining notes are on the crystal's structure and ground state.", "r²SCAN can give a metal moments that are too large, or that the real one lacks, and can choose the wrong order."], "caution": "The crystal's structure or ground state is in some doubt; see the notes after the results.", "values": {"formation_energy_with_its_atom_put_in_its_element_eV": 1.21, "the_same_with_no_atom_moved_eV": 1.36, "element_as": "α-Ga (space group Cmce)", "change_of_net_moment_muB": 1.7}, "structure": {"cell": {"a": 6.276, "c": 6.739}, "sites": [["Mn", "4f", 0.1427, 0.1427, 0], ["Ga", "4c", 0, 0.5, 0], ["Ga", "8j", 0.3368, 0.3368, 0.2579]], "relaxed_in": "r²SCAN", "starting_structure": "a calculated one, made by putting other elements into a structure from the Materials Project or the Crystallography Open Database and relaxing it with the learned potential PET-OMat"}, "ground_state": {"method": "r²SCAN", "program": "dft", "energy_above_hull_meV_per_atom": 66, "magnetic_order": "antiferromagnetic"}, "notes_on_the_results": {"notes": ["Of the sites that DFT relaxed, the cheapest is Ga1.", "Relaxing moves the nearest atoms: 2 Mn by 0.07 Å outwards; 4 Ga by 0.05 Å inwards.", "A learned potential (PET-OMat) gave DFT its first guesses, and found no other low minimum by pushing the atoms around this vacancy. Also relaxed: Ga2, 0.37 eV higher (its largest move is Ga's 0.20 Å). That comparison is only on the relaxation's coarser k-points.", "The remaining notes are on the crystal's structure and ground state.", "Learned potentials relaxed some other structures of this formula and put them higher, and DFT didn't calculate them, so one may still be lower."]}, "run_times": {"this_property": ["The learned potential PET-OMat, relaxations of a supercell with a vacancy (63 atoms, 2 defect positions): 54 s on 16 vCPUs (AMD EPYC).", "r²SCAN relaxation in a fixed cell, 3 runs (16 k-points, spin-polarised): from 77 s (63 atoms, 5 steps) to 2.4 min (63 atoms, 6 steps) on 16 vCPUs (AMD EPYC), summing to 5.3 min.", "r²SCAN single point, 4 runs (spin-polarised): from 47 s (16 atoms, 768 k-points) to 6.1 min (63 atoms, 192 k-points) on 16 vCPUs (AMD EPYC), summing to 8.8 min.", "r²SCAN single point (16 atoms, 64 k-points, spin-polarised): 32 s on 4 vCPUs (AMD EPYC).", "Together these used 4.0 vCPU-hours.", "Its runs, timed or not, include those on the perfect crystal, but not any shared ones behind its element's energy."]}}